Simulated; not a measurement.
{"material": "amorphous SiO₂/largely crystalline HfO₂ with an oxide layer of 75% Th and 25% Mo", "family": "dipole layers between amorphous silica and largely crystalline hafnia", "design": {"dopant": "Mo", "codopant": "Th", "share": 75}, "added_cations_1e14_per_cm2": {"Mo": 1.81, "Th": 5.44}, "method": "Learned potentials made this structure. NEP89 quenched the two films, and PET-MAD relaxed them, and then, with every mass set to 25 u, melted the middle of the stack at 5000 K, held it at 3200 K for 4.5 ps, cooled it to 1400 K in 9 ps and then to 100 K, and relaxed it. r²SCAN at 500 eV (PAW, Γ point, dipole correction) then relaxed it for up to 12 steps, towards 0.12 eV/Å. Atoms tagged 0 stayed where the potentials put them, and those tagged 2 moved as one body. The undoped stacks' and crystalline oxides' values were calculated beforehand in the DFT code, with the same PAW files. A threshold shift is the vacuum step of a blank, which is the same stack with a layer of HfO₂, less this stack's.", "check_against_measurements": "This method missed its check: for six elements, differences between mean shifts were 0.32 V off, where 0.25 was allowed and predicting no change gives 0.44. That supports a large change's direction, and not its size. The other quantities are unchecked. No measured shift was compared for Mo. No measured shift was compared for Th.", "limits": "There is no silicon channel, gate metal or fixed charge, and the layer was put at the interface by hand. The potentials have no explicit long-range electrostatics. PET-MAD's energies favour large dipoles more than r²SCAN's do, so it probably exaggerates differences between layers. The slab's free faces can set its gap. The melt's height is fixed by an assumed volume for each oxide, which the added thickness mostly repeats.", "note": "This is one small glass. Its step scatters from glass to glass by 0.6 to 1.2 V, depending on the layer, so only the mean of many is a prediction. A state's shares are as the DFT code divides it among the atoms, and another division would give other shares.", "zero_of_the_shifts": "The blank only adds HfO₂ to HfO₂, which should shift nothing, yet its vacuum step lies 0.26 ± 0.05 V from that of the stack with no layer, for an unknown cause. So the zero of these shifts is unsure by about that much, and those from the blank were mostly more negative than the measured ones.", "threshold_shift_of_all_cells_V": {"mean": -0.302, "standard_error": 0.068, "cells": 125, "mean_from_the_stack_with_no_layer": -0.033}, "r2SCAN": {"vacuum_step_hafnia_less_silica_eV": -1.35, "slab_gap_eV": 2.425, "highest_filled_state_shares": {"Si": 0.0, "O": 0.95, "Hf": 0.04, "Mo": 0.0, "Th": 0.0}, "lowest_empty_state_shares": {"Si": 0.0, "O": 0.38, "Hf": 0.03, "Mo": 0.56, "Th": 0.02}, "threshold_shift_V": -0.516, "largest_force_left_eV_per_angstrom": 0.764, "dopants": {"Mo": {"effective_coordination_number": 4.64, "oxygen_bond_angstrom": 1.831, "share_of_its_oxygens_on_Si": 0.1, "share_of_its_oxygens_on_Hf": 0.7}, "Th": {"effective_coordination_number": 6.07, "oxygen_bond_angstrom": 2.357, "share_of_its_oxygens_on_Si": 0.43, "share_of_its_oxygens_on_Hf": 0.57}}, "Si_O_Si_bridges": 42, "oxygens_on_one_Si": 13, "O_O_bonds": 0}, "structure_from_the_learned_potentials": {"cell_angstrom": [10.5, 10.5, 30.0], "elements": "Si O O O O Si O Si O O O O O O O O Si O O O O Si Si O Si Si Si Si O O O O O O O O O Si O O O Si Si O O O Si O Si Si Si Si O O Si O O O O O O O Si Si O O Si Si O Si O O O O O O O Hf O O O O O O Hf Hf Hf Hf Hf Hf Hf O O Hf Hf Hf Hf Hf Hf Hf Hf Hf Hf O O O O O Hf O O O Hf O O Hf O O O O O O O O O O O O O Hf O O Hf O O O O O Hf O O O O O O O O O O Mo Mo Th O O Th Th O O O O O Th O O O O Th Th O O", "tags": "00000110011001011111111110001000100000011011111001110100100101001111111022111212111212111222212111111221221221112122111222122212221122221112211211111111111111111111111111", "positions_angstrom": [[9.438, 1.567, 7.351], [3.667, 6.087, 7.51], [10.252, 8.343, 5.73], [7.912, 2.169, 7.504], [0.241, 3.894, 8.632], [3.897, 6.862, 13.412], [9.07, 10.156, 15.852], [0.986, 3.529, 7.258], [6.335, 0.138, 7.265], [6.557, 3.115, 10.835], [6.617, 8.274, 15.899], [3.45, 8.221, 9.033], [4.907, 9.695, 5.373], [1.43, 2.019, 10.755], [9.073, 8.654, 8.229], [4.171, 2.094, 16.047], [1.771, 5.267, 12.042], [6.236, 0.563, 11.4], [0.816, 5.435, 10.733], [0.861, 4.928, 13.353], [2.665, 6.588, 12.344], [6.534, 6.52, 10.055], [6.72, 0.579, 12.943], [9.247, 7.384, 14.982], [10.112, 4.924, 9.749], [6.342, 1.71, 7.62], [2.511, 9.424, 8.443], [1.383, 8.343, 5.934], [3.64, 7.969, 14.62], [2.467, 2.821, 7.381], [5.47, 8.047, 7.314], [5.261, 2.635, 6.804], [7.355, 3.848, 13.134], [9.355, 0.16, 6.57], [1.267, 4.969, 6.584], [10.402, 2.577, 6.495], [9.43, 6.233, 8.97], [3.481, 10.419, 5.785], [10.253, 1.352, 8.745], [1.725, 10.241, 9.579], [4.99, 6.522, 9.721], [2.72, 5.62, 6.264], [2.668, 2.365, 11.735], [8.996, 4.147, 10.695], [5.66, 1.639, 9.059], [3.913, 5.48, 14.363], [1.484, 1.105, 14.376], [7.583, 8.795, 5.985], [6.082, 9.27, 6.45], [5.62, 1.834, 10.622], [6.317, 6.737, 16.364], [8.386, 7.412, 8.969], [2.229, 6.995, 5.5], [10.08, 0.218, 11.105], [9.071, 9.065, 6.641], [2.196, 9.582, 5.215], [0.268, 0.295, 13.657], [1.453, 8.596, 7.54], [3.56, 4.339, 5.597], [7.122, 6.448, 8.51], [3.37, 10.364, 7.425], [7.57, 7.817, 10.385], [4.518, 7.212, 8.322], [3.714, 2.834, 6.284], [8.289, 0.967, 12.958], [6.91, 5.583, 11.29], [9.546, 10.474, 12.621], [7.589, 4.112, 11.565], [2.739, 3.97, 11.912], [0.597, 0.828, 10.022], [4.092, 1.975, 11.109], [3.457, 1.497, 5.354], [0.294, 9.819, 22.759], [3.798, 2.045, 22.967], [1.13, 6.782, 15.123], [1.836, 0.486, 20.473], [3.942, 3.531, 18.804], [7.297, 0.573, 24.348], [1.733, 5.48, 19.792], [7.293, 9.819, 22.76], [9.054, 5.933, 12.99], [5.653, 8.681, 21.066], [4.047, 6.32, 20.112], [5.545, 6.98, 24.778], [5.453, 7.525, 19.418], [3.796, 0.572, 24.346], [0.165, 4.452, 20.596], [7.311, 10.04, 20.569], [2.968, 6.39, 16.1], [2.045, 8.41, 23.243], [9.046, 3.164, 23.263], [9.044, 4.538, 24.732], [2.046, 1.723, 24.783], [8.296, 4.355, 17.35], [5.546, 8.41, 23.243], [0.384, 9.7, 20.718], [3.631, 4.393, 20.568], [7.433, 4.511, 20.733], [7.7, 9.586, 17.08], [2.232, 7.365, 19.427], [3.7, 10.303, 20.366], [7.294, 5.83, 24.357], [3.795, 5.83, 24.357], [0.315, 8.031, 19.527], [9.044, 6.979, 24.778], [5.544, 9.784, 24.71], [9.258, 5.883, 20.996], [2.043, 4.538, 24.732], [5.546, 3.162, 23.264], [1.996, 3.418, 21.201], [9.447, 4.667, 15.575], [5.543, 3.685, 21.093], [0.295, 5.829, 24.356], [2.037, 7.638, 17.403], [3.793, 4.57, 22.778], [0.296, 0.573, 24.346], [7.145, 8.692, 18.972], [0.319, 2.754, 19.217], [2.23, 10.432, 15.282], [0.294, 4.571, 22.776], [5.545, 4.538, 24.732], [7.296, 4.572, 22.777], [6.949, 6.303, 20.007], [0.296, 2.048, 22.967], [9.048, 9.782, 24.711], [2.044, 6.979, 24.776], [7.407, 6.209, 17.433], [3.795, 7.293, 22.961], [0.294, 7.293, 22.959], [9.046, 8.409, 23.243], [8.873, 8.642, 21.039], [9.015, 3.295, 21.152], [2.047, 3.162, 23.263], [9.046, 1.722, 24.785], [7.295, 7.293, 22.96], [7.297, 2.048, 22.969], [6.596, 3.5, 16.439], [3.834, 8.755, 19.08], [8.863, 7.133, 19.401], [5.548, 1.722, 24.785], [2.046, 9.785, 24.711], [9.337, 0.616, 20.424], [9.138, 2.43, 17.304], [3.79, 9.818, 22.758], [5.914, 0.14, 16.819], [2.525, 1.59, 13.178], [0.28, 0.261, 18.048], [3.643, 0.919, 18.592], [5.733, 1.536, 13.839], [9.675, 1.454, 18.707], [10.102, 5.831, 14.429], [5.641, 2.005, 18.282], [2.492, 4.627, 16.721], [6.503, 5.918, 14.98], [4.56, 10.361, 15.182], [0.285, 8.835, 16.134], [4.865, 6.719, 17.141], [6.321, 9.668, 13.633], [9.019, 8.975, 12.758], [2.168, 8.547, 21.128], [7.309, 3.536, 18.956], [2.308, 2.559, 17.344], [9.556, 5.231, 18.663], [5.26, 7.205, 12.663], [7.813, 0.637, 18.59], [5.64, 0.698, 20.334], [5.604, 3.746, 14.568], [7.388, 7.583, 13.311], [9.225, 8.245, 17.594], [1.144, 2.259, 15.412]]}, "structure_after_r2SCAN": {"cell_angstrom": [10.5, 10.5, 30.0], "elements": "Si O O O O Si O Si O O O O O O O O Si O O O O Si Si O Si Si Si Si O O O O O O O O O Si O O O Si Si O O O Si O Si Si Si Si O O Si O O O O O O O Si Si O O Si Si O Si O O O O O O O Hf O O O O O O Hf Hf Hf Hf Hf Hf Hf O O Hf Hf Hf Hf Hf Hf Hf Hf Hf Hf O O O O O Hf O O O Hf O O Hf O O O O O O O O O O O O O Hf O O Hf O O O O O Hf O O O O O O O O O O Mo Mo Th O O Th Th O O O O O Th O O O O Th Th O O", "tags": "00000110011001011111111110001000100000011011111001110100100101001111111022111212111212111222212111111221221221112122111222122212221122221112211211111111111111111111111111", "positions_angstrom": [[9.438, 1.567, 7.351], [3.667, 6.087, 7.51], [10.252, 8.343, 5.73], [7.912, 2.169, 7.504], [0.241, 3.894, 8.632], [4.349, 7.06, 12.876], [9.723, 10.325, 15.663], [0.986, 3.529, 7.258], [6.335, 0.138, 7.265], [6.89, 3.107, 10.706], [7.323, 8.401, 15.68], [3.45, 8.221, 9.033], [4.907, 9.695, 5.373], [1.743, 2.126, 10.54], [9.073, 8.654, 8.229], [4.702, 2.152, 15.924], [2.138, 5.502, 11.644], [6.577, 0.601, 11.287], [1.018, 5.674, 10.484], [1.362, 5.053, 13.02], [3.011, 6.847, 11.939], [6.433, 6.783, 10.39], [7.023, 0.662, 12.836], [9.796, 7.397, 14.805], [10.231, 5.008, 9.711], [6.342, 1.71, 7.62], [2.511, 9.424, 8.443], [1.383, 8.343, 5.934], [4.209, 8.107, 14.16], [2.467, 2.821, 7.381], [5.47, 8.047, 7.314], [5.261, 2.635, 6.804], [7.595, 3.848, 13.071], [9.355, 0.16, 6.57], [1.267, 4.969, 6.584], [10.402, 2.577, 6.495], [9.43, 6.233, 8.97], [3.481, 10.419, 5.785], [10.253, 1.352, 8.745], [1.75, 10.256, 9.571], [4.968, 6.488, 9.718], [2.72, 5.62, 6.264], [2.939, 2.626, 11.514], [9.265, 4.218, 10.773], [5.671, 1.668, 9.055], [4.421, 5.67, 13.768], [1.901, 1.413, 14.271], [7.583, 8.795, 5.985], [6.082, 9.27, 6.45], [5.878, 1.884, 10.589], [6.912, 6.881, 16.11], [8.448, 7.476, 9.133], [2.229, 6.995, 5.5], [10.258, 0.512, 11.123], [9.071, 9.065, 6.641], [2.196, 9.582, 5.215], [0.629, 0.712, 13.573], [1.453, 8.596, 7.54], [3.56, 4.339, 5.597], [7.056, 6.765, 8.791], [3.37, 10.364, 7.425], [7.854, 7.905, 10.657], [4.518, 7.212, 8.322], [3.714, 2.834, 6.284], [8.557, 1.113, 13.006], [7.061, 5.582, 11.272], [9.886, 10.742, 12.658], [7.804, 4.166, 11.508], [3.088, 4.234, 11.318], [0.748, 0.968, 9.961], [4.408, 2.046, 11.21], [3.457, 1.497, 5.354], [0.94, 9.977, 22.442], [4.444, 2.204, 22.651], [1.685, 6.816, 14.84], [2.478, 0.652, 20.329], [4.66, 3.751, 18.533], [7.943, 0.731, 24.031], [2.389, 5.579, 19.308], [7.938, 9.977, 22.444], [9.48, 6.026, 12.779], [6.27, 8.805, 20.773], [4.646, 6.517, 19.86], [6.19, 7.138, 24.462], [6.061, 7.68, 19.106], [4.442, 0.73, 24.03], [0.817, 4.633, 20.269], [7.925, 10.162, 20.302], [3.607, 6.566, 15.639], [2.691, 8.568, 22.927], [9.692, 3.322, 22.947], [9.689, 4.696, 24.416], [2.692, 1.881, 24.466], [8.888, 4.394, 17.056], [6.191, 8.568, 22.927], [1.016, 9.852, 20.358], [4.3, 4.596, 20.296], [8.09, 4.678, 20.429], [8.333, 9.76, 16.864], [2.859, 7.504, 19.05], [4.304, 10.422, 20.138], [7.94, 5.988, 24.041], [4.44, 5.988, 24.041], [0.962, 8.12, 19.218], [9.69, 7.137, 24.462], [6.19, 9.942, 24.394], [9.892, 6.042, 20.683], [2.689, 4.696, 24.416], [6.192, 3.32, 22.948], [2.654, 3.629, 20.883], [10.034, 4.645, 15.283], [6.191, 3.83, 20.791], [0.94, 5.987, 24.04], [2.699, 7.791, 17.01], [4.439, 4.728, 22.462], [0.942, 0.731, 24.03], [7.764, 8.802, 18.684], [0.975, 2.929, 18.944], [2.722, 10.592, 14.883], [0.94, 4.729, 22.46], [6.191, 4.696, 24.415], [7.941, 4.73, 22.461], [7.554, 6.431, 19.678], [0.941, 2.206, 22.651], [9.694, 9.94, 24.395], [2.69, 7.137, 24.46], [8.007, 6.252, 17.108], [4.441, 7.452, 22.645], [0.94, 7.451, 22.643], [9.691, 8.567, 22.927], [9.519, 8.789, 20.706], [9.689, 3.464, 20.833], [2.693, 3.32, 22.947], [9.692, 1.88, 24.469], [7.941, 7.451, 22.644], [7.943, 2.206, 22.652], [7.136, 3.614, 16.247], [4.455, 8.923, 18.76], [9.477, 7.27, 19.075], [6.194, 1.88, 24.469], [2.692, 9.943, 24.395], [9.918, 0.816, 20.314], [9.712, 2.428, 17.112], [4.436, 9.976, 22.442], [6.562, 0.292, 16.619], [2.706, 2.21, 13.084], [0.814, 0.295, 18.112], [4.219, 1.12, 18.395], [5.97, 1.573, 13.688], [10.257, 1.616, 18.61], [10.609, 5.867, 14.152], [6.288, 2.128, 18.106], [3.574, 4.715, 16.16], [6.881, 6.1, 14.695], [5.034, 10.44, 15.11], [0.859, 8.906, 15.786], [5.456, 6.979, 16.863], [6.716, 9.722, 13.51], [9.567, 9.187, 12.854], [2.807, 8.691, 20.785], [7.995, 3.608, 18.72], [2.949, 2.833, 17.289], [10.15, 5.356, 18.345], [5.67, 7.476, 12.006], [8.411, 0.731, 18.451], [6.237, 0.818, 20.11], [5.852, 3.827, 14.495], [7.93, 7.735, 13.172], [9.85, 8.367, 17.308], [1.641, 2.355, 15.541]]}, "run_times": ["melt and quench of 2 cells with the learned potential PET-MAD, 64 runs (170 atoms): 2,316 to 6,025 s each on 4 vCPUs (AMD EPYC, Intel Xeon).", "r²SCAN relaxation, 127 runs (170 atoms): 137 to 1,621 s each on 16 vCPUs (AMD EPYC, Intel Xeon).", "HSE06 single point, 4 runs (170 atoms): 528 to 2,302 s each on 16 vCPUs (AMD EPYC, Intel Xeon)."]}